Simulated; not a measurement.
{"formula": "La5IrIn2", "space_group": "Pbam", "property": "plasma frequency and Fermi velocity", "method": {"name": "r²SCAN", "program": "The DFT code and BoltzTraP2 26.3.1", "known_error": "In our tests on 28 metals, its plasma frequencies missed the measured ones by 13% in the median and were mostly too high, most of all in the magnets Fe and FeSn, at 1.7 and 2.6 times the measured."}, "notes": ["BoltzTraP2 interpolated the bands from 1276 irreducible k-points. The sums over the Fermi surface are at 300 K, without spin–orbit coupling. The plasma frequency is Drude's, unscreened. All electrons are taken to have one mean free path λ, which isn't calculated. Correlations that make electrons heavier are left out."], "structure": {"cell": {"a": 8.291, "b": 12.696, "c": 4.922}, "sites": [["La", "2a", 0, 0, 0], ["La", "4g", 0.1343, 0.3016, 0], ["La", "4h", 0.1843, 0.5703, 0.5], ["Ir", "2c", 0, 0.5, 0], ["In", "4h", 0.0766, 0.8319, 0.5]], "relaxed_in": "r²SCAN", "starting_structure": "a calculated one from the Alexandria database"}, "values": {"plasma_frequency_eV": 2.0, "rms_fermi_velocity_1e5_m_per_s": 2.31, "resistivity_times_mean_free_path_1e-16_ohm_m2": 30.1, "lowest_plasma_frequency_eV": 1.97, "highest_plasma_frequency_eV": 2.06, "resistivity_times_mean_free_path_along_best_axis_1e-16_ohm_m2": 27.5, "resistivity_times_mean_free_path_along_worst_axis_1e-16_ohm_m2": 32.2}, "ground_state": {"method": "r²SCAN", "program": "dft", "energy_above_hull_meV_per_atom": 2, "magnetic_order": "none"}, "notes_on_the_results": {"notes": ["The plasma frequency is 2.06 eV along c, 1.97 along a and 1.97 along b, with a root mean square of 2.00. On their own k-mesh, these sums have 0.93 states per eV and atom at the Fermi level.", "The resistivity times λ is 27.5 × 10⁻¹⁶ Ω m² along c, 31.1 along b and 32.2 along a, with a harmonic mean of 30.1."]}, "run_times": {"this_property": ["r²SCAN single point with band energies, 10 runs (16 atoms, 96 k-points): from 23 s (bands at 36 k-points) to 2.1 min (bands at 638 k-points) on 16 vCPUs (AMD EPYC), summing to 11 min.", "BoltzTraP2, band interpolation and Boltzmann transport, 5 runs (16 atoms): from 3 s (11 bands, 36 irreducible k-points) to 12 s (12 bands, 1,276 irreducible k-points) on 4 vCPUs (AMD EPYC), summing to 28 s.", "Together these used 2.9 vCPU-hours."]}}